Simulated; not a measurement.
{"formula": "Pb", "space_group": "P6_3/mmc", "property": "orbital make-up of the electronic states", "method": {"name": "r²SCAN, with Löwdin's projections of the states", "program": "our DFT code", "known_error": "In our tests on 61 crystals, our DFT code and VASP agreed within 0.05 eV on a centre and 1 point on a share nine times in ten, but another choice of orbitals often changes a share by 10 to 60% of itself, and typically moves a centre by 0.1 eV, or by 0.3 for an early metal's d and 0.7 for a metal's p."}, "notes": ["Our DFT code projects the states on free atoms' orbitals, made orthogonal by Löwdin's method, and our own script averages over energy, so counts and shares are approximate.", "A shell's centre is the mean energy of the middle 80% of its filled states, over all its element's atoms, and its marks are the means around their 10% and 90% points. Its count includes its share of the bonds, so a formally empty shell has one too.", "Energies are from the Fermi level, and states are counted down to −17 eV. A shell may have gaps between its marks, so its centre is a mean and needn't be a level. Weight in a distant band can pull a mark far out, and the centre too.", "Densities of states are of both spins, and are converged to about 5%, except beside narrow peaks and in dips. Those at the Fermi level are averaged over about 0.1 eV, so beside a steep edge they take in its tail.", "The rest of the states lies in shells that aren't named, such as most elements' outer s, or in no orbital, as between the atoms.", "These states are calculated without spin–orbit coupling, which would split Pb 6p."], "structure": {"cell": {"a": 3.514, "c": 5.785}, "sites": [["Pb", "2c", "1/3", "2/3", 0.25]], "relaxed_in": "r²SCAN", "starting_structure": "a calculated one from the Materials Project"}, "values": {"filled_shells": {"Pb 6s": {"electrons_per_atom": 1.8, "centre_eV": -8.17, "lower_mark_eV": -10.6, "upper_mark_eV": -3.9}, "Pb 6p": {"electrons_per_atom": 2.1, "centre_eV": -2.7, "lower_mark_eV": -9.0, "upper_mark_eV": -0.4}}, "states_at_the_fermi_level_per_eV_per_atom": 0.52, "mean_states_per_eV_per_atom_in_ranges_from_the_fermi_level": {"−1.5 to 0 eV": 0.54, "−0.3 to 0 eV": 0.59, "0 to 0.3 eV": 0.49, "0 to 1.5 eV": 0.53}, "shares_at_the_fermi_level_percent": {"Pb 6p": 87, "Pb 6s": 11, "the rest": 2}, "states_at_the_fermi_level_per_eV_per_atom_of_its_element": {"Pb 6s": 0.057, "Pb 6p": 0.45}}, "ground_state": {"method": "r²SCAN", "program": "our DFT code", "energy_above_hull_meV_per_atom": 16, "magnetic_order": "none"}, "notes_on_the_results": {"notes": ["Within 1.5 eV of the Fermi level the density of states, per eV and atom and averaged over about 0.1 eV, is highest (0.63) at −0.25 eV. Within 1.5 eV of the Fermi level it is lowest (0.42) at −0.85 eV.", "The remaining notes are on the crystal's structure and ground state.", "The crystal lies 16 meV per atom above another structure of this formula, a measured one (COD 1531228) in space group Fm-3m.", "Spin–orbit coupling takes the ground state's density of states at the Fermi level from 0.52 to 0.64 per eV per atom."]}, "run_times": {"this_property": ["Our DFT code, r²SCAN single point with density of states (2 atoms, 864 k-points, 5,808-point k-mesh for the density of states): 11 s on 4 vCPUs (AMD EPYC)."]}}